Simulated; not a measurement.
{"formula": "Ba2SrWO6", "space_group": "R-3", "property": "point defect", "of": {"defect": "La on Sr's site"}, "method": {"name": "r²SCAN supercell at one k-point, searched from several starting structures in PBEsol, corrected for its size, and set against HSE06's band edges", "program": "VASP 6.6.1, with our DFT code for the band edges and the permittivity, and pydefect 0.10.1 for the correction"}, "notes": ["Charges from +1 to −1 were calculated, in a supercell of 60 atoms whose images lie 10.4 Å apart. There, at one mean-value k-point, away from Γ, VASP relaxed nine defect structures with PBEsol, and then, with r²SCAN, the best at each charge that the defect held. A relaxation stops, often at its first step in the second functional, once it is predicted to gain under 4 meV more in the first or 8 meV in the second, and that gain is counted. One that runs out of steps may have up to 50 meV left. The size correction (after Kumagai and Oba) uses a static permittivity of 21 to 43 by axis.", "Only the nearest neighbours are listed, so longer bonds may be left out. In such a compound of W, HSE06's gap may be too wide as well as too narrow, and the levels' depths err with it. The edges' error also passes into the formation energies of charged states, and of those with a shallow or localised carrier.", "The remaining notes are on the crystal's structure and ground state.", "In a wide-gap oxide of Ti, V, Nb, Ta, Mo or W, the gap in r²SCAN is typically 0 to 15% below the measured edge of absorption, by our tests."], "caution": "Some of these results are doubtful; see the notes after them.", "structure": {"cell": {"a": 6.125, "c": 14.634}, "sites": [["Ba", "6c", 0, 0, 0.2525], ["Sr", "3a", 0, 0, 0], ["W", "3b", 0, 0, 0.5], ["O", "18f", 0.0444, 0.4612, 0.2426]], "relaxed_in": "r²SCAN", "starting_structure": "a calculated one from the Materials Project"}, "values": {"host_band_gap_eV": 4.44, "stable_charges": [1], "further_charges_may_be_stable": true, "transition_levels": [], "formation_energy_with_fermi_level_at_valence_band_top_eV": {"+1": -3.79}, "formation_energy_with_fermi_level_in_mid_gap_eV": -1.57, "growth_for_these_energies": {"favours_the_defect": "most", "chemical_potentials_from_elements_at_0_K_eV": {"La": -3.2, "Sr": -2.33}, "in_equilibrium_with": ["elemental W", "solid Ba₃WO₆ (structure by analogy)", "solid La₂O₃ from the Materials Project", "solid Ba₂WO₅ from the Materials Project"]}}, "ground_state": {"method": "r²SCAN", "program": "our DFT code", "energy_above_hull_meV_per_atom": 0, "magnetic_order": "none"}, "notes_on_the_results": {"notes": ["Aligned by the mean electrostatic potential, HSE06's valence-band top lies 0.72 eV below r²SCAN's, and its conduction-band bottom 0.36 eV above r²SCAN's, whose gap is 3.36 eV with the supercell's settings. These values leave out spin–orbit coupling, which narrows the ground state's gap by 0.02 eV. Unless it is said below, a deep level stays put while those edges move, so its depth changes by that edge's shift.", "It isn't known whether the defect can turn negative.", "At a charge of +1, it has 6 O at 2.37 Å, where Sr had 6 O at 2.43 Å. At a charge of 0 the defect has the localised electron. 72% of its orbital is on one W. The W's 6 bonds to O, of 1.91 to 1.98 Å, lengthen by between 0.00 and 0.07 Å.", "The following capture's numbers are only for information, and aren't settled, since the energy of one of its two charges isn't. At a charge of 0 the defect can capture a hole from the valence-band top, which frees 4.02 eV. The atoms then move, by 2.8 amu^½ Å in mass-weighted distance, and give 0.86 eV to phonons, so the emission peaks at 3.16 eV. Of that relaxation, 0.35 eV is the correction for the cell's size, mostly for the ions' polarisation beyond it. The motion and its forces are only those within the cell. By the forces that set off that motion, the phonons' mean energy is 78 meV, and so the Huang–Rhys factor is 11. That makes the band 0.61 eV wide at half its height in the cold, and 0.64 eV at 300 K. The two states' parabolas cross 2.9 eV up, which is the classical barrier to capture without light. Any error in HSE06's gap passes into these energies.", "Where La has a partly filled d or f shell, its levels are less sure, since r²SCAN misplaces such a shell. At a charge of −1 the extra electrons spread widely from each of the search's usual starting structures that settled in PBEsol, whose conduction band lies too low. So three distorted starting structures were relaxed again at a k-point where that band lies 0.07 eV higher. None gave a settled structure with those electrons localised in the gap. A DX centre isn't ruled out.", "An electron traps itself beside it by 0.41 eV, and in the perfect crystal by 0.29 eV, so the defect hardly binds it, and the energy and levels at a charge of 0 aren't counted.", "These numbers aren't settled, and are only for information. With the Fermi level at the valence-band top, the formation energy came out at 0.23 eV at a charge of 0. A localised carrier's energy is from an orbital of the distorted cell without it, and moves with its band edge from r²SCAN to HSE06. Counted from the valence-band top, the runs put the level (+1/0) at 4.02 eV.", "O₂ is taken as no richer than at 1000 K and 1 bar, and all else is at 0 K. With the Fermi level less than 3.79 eV above the valence-band top its energy is below zero, so it would form until it had pushed the Fermi level back.", "Another form of this crystal is 1 meV per atom lower, so this one may be unstable to a distortion that this supercell can't hold."], "on_the_method": {"known_error": "Twenty donors' levels were 0.15 eV from measured ones on average, but the seven deeper than 0.1 eV were 0.4 off and the worst 1.4; formation energies were 0.5 eV off for Schottky and Frenkel pairs, nearly all in halides, and a like calculation of neutral oxygen vacancies was 0.8 eV off."}}, "run_times": {"this_property": ["Our DFT code, r²SCAN single point (10 atoms, 4×4×4 k-mesh): 7 s on 4 vCPUs (AMD EPYC).", "Our DFT code, HSE06 single point with band energies (10 atoms, 3×3×3 k-mesh, bands at 2 k-points): 21 s on 16 vCPUs (AMD EPYC).", "Our DFT code, r²SCAN single point with band energies (10 atoms, 5×5×5 k-mesh, bands at 4 k-points): 6 s on 4 vCPUs (AMD EPYC).", "Our DFT code, r²SCAN DFPT Γ-point phonons, permittivity and Born charges with their ground state (10 atoms, 4×4×4 k-mesh, further k-points of its own for the field's response): 17 s on 16 vCPUs (AMD EPYC).", "pydefect, finite-size charge corrections, 13 runs: 2 to 3 s each on 4 vCPUs (AMD EPYC), summing to 35 s.", "Its runs, timed or not, include those on the perfect crystal, and any on an element, but not those behind its hull of competing phases."]}}